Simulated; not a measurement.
{"material": "monolayer MoSi₂N₄ on NiTe₂", "family": "contacts to monolayer semiconductors", "design": {"channel": "MoSi2N4", "contact": "NiTe2", "face": null}, "system": "monolayer MoSi₂N₄ on NiTe₂", "channel": "MoSi₂N₄", "contact": "NiTe₂", "contact_structure": "1T", "contact_face": "(0001)", "method": "One unstrained sheet on a slab of the contact, relaxed in r²SCAN+rVV10 by our DFT code, with 0.1 eV of Gaussian smearing, from a structure that the learned potential PET-MAD had chosen and relaxed. The free sheet's HSE06 band edges, with spin–orbit shifts from r²SCAN in VASP, are placed by the electrostatic potential at the sheet's innermost atoms. The values are the cells' weighted mean.", "check_against_measurements": {"summary": "Against published spectra of 18 monolayers on clean conductors (such as those of Bruix et al.), hole barriers were 0.20 eV off (root mean square, and 0.64 at worst), and the change from one channel to another 0.13 eV off, while three monolayer transistors' electron barriers (Xing et al. and Liu et al.) were 0.16 to 0.63 eV under the calculated ones. The change from one contact to another is much less sure: in those spectra it was 0.23 eV off, no better than predicting no change (0.20), and in devices, mostly of thicker flakes that were calculated as one sheet, it was 0.34 eV off against 0.42, a gain that rests on one laboratory's series, with only 5 of 14 large calculated changes measured at half their size or more. One more measured contact gave no result, as its relaxation didn't settle. A later comparison, with one spectrum each of MoSSe, WSSe, PtTe₂, phosphorene, arsenene and PbI₂ (such as that of Sakano et al.), was worse: their hole barriers were 0.38 eV off (0.73 for phosphorene), and a change of channel 0.41 eV, against 0.73 for predicting none. Beyond those, only the dichalcogenides of Mo and W, PtSe₂, InSe and GaSe were compared. The other properties, the metallic compounds and most of the other contacts weren't.", "properties": {"electron barrier": {"bar": "missed, with an error of 0.23 eV in a change of contact in spectra, against 0.20 for predicting no change, though it met the bar in devices and, over all the spectra, for a change of channel", "least_change_taken_as_resolved": "0.45 eV"}, "hole barrier": {"bar": "missed, with an error of 0.23 eV in a change of contact in spectra, against 0.20 for predicting no change, though it met the bar in devices and, over all the spectra, for a change of channel", "least_change_taken_as_resolved": "0.45 eV"}}, "failed": {"a barrier's change between two contacts, against spectra": "an error in a change of 0.23 eV, against a bar of 0.40 and 0.20 for predicting no change, though it beat that against devices"}}, "limits": "This is an ideal, clean and static contact to an undoped sheet, unlike a metal that is evaporated straight onto one. The free sheet's edges are moved rigidly, which leaves out the contact's screening of the gap and the mixing of their states. Barriers read from transistors can be far lower. Only pure Fe, Co and Ni have spin, and no charge density wave is looked for, though a contact's free top layer can relax into one. The sheet can shift one thin slab's work function by up to about 0.3 eV.", "definitions": "The electron barrier is the sheet's conduction edge less the Fermi level, and the hole barrier the Fermi level less its valence edge. The spacing is between the two facing planes of atoms. The work of separation parts the two without letting either relax.", "free_sheet": {"structure": "MoSi₂N₄ type (α₁)", "lattice_A": [2.889, 2.889], "ionisation_energy_eV": 5.873, "electron_affinity_eV": 3.496}, "values": {"electron_barrier_eV": 0.958, "hole_barrier_eV": 1.419, "work_function_of_slab_underside_eV": 4.669, "vacuum_level_change_on_adding_sheet_eV": -0.219, "rigid_work_of_separation_J_per_m2": 0.286, "spacing_between_outer_planes_A": 3.559}, "cells": [{"contact_thickness": "2 layers", "contact_strains": [0.0005, 0.0005], "area_A2": 115.67, "weight": 1, "values": {"electron_barrier_eV": 0.958, "hole_barrier_eV": 1.419, "work_function_of_slab_underside_eV": 4.669, "vacuum_level_change_on_adding_sheet_eV": -0.219, "rigid_work_of_separation_J_per_m2": 0.286, "spacing_between_outer_planes_A": 3.559}, "largest_force_eV_per_A": 0.022, "structure_from_learned_potential": {"cell_A": [[11.557, 0.0, 0.0], [-5.779, 10.009, 0.0], [0.0, 0.0, 32.571]], "symbols": ["Mo", "N", "Si", "N", "N", "Si", "N", "Mo", "N", "Si", "N", "N", "Si", "N", "Mo", "N", "Si", "N", "N", "Si", "N", "Mo", "N", "Si", "N", "N", "Si", "N", "Mo", "N", "Si", "N", "N", "Si", "N", "Mo", "N", "Si", "N", "N", "Si", "N", "Mo", "N", "Si", "N", "N", "Si", "N", "Mo", "N", "Si", "N", "N", "Si", "N", "Mo", "N", "Si", "N", "N", "Si", "N", "Mo", "N", "Si", "N", "N", "Si", "N", "Mo", "N", "Si", "N", "N", "Si", "N", "Mo", "N", "Si", "N", "N", "Si", "N", "Mo", "N", "Si", "N", "N", "Si", "N", "Mo", "N", "Si", "N", "N", "Si", "N", "Mo", "N", "Si", "N", "N", "Si", "N", "Mo", "N", "Si", "N", "N", "Si", "N", "Te", "Te", "Te", "Te", "Te", "Te", "Te", "Te", "Te", "Ni", "Ni", "Ni", "Ni", "Ni", "Ni", "Ni", "Ni", "Ni", "Te", "Te", "Te", "Te", "Te", "Te", "Te", "Te", "Te", "Te", "Te", "Te", "Te", "Te", "Te", "Te", "Te", "Te", "Ni", "Ni", "Ni", "Ni", "Ni", "Ni", "Ni", "Ni", "Ni", "Te", "Te", "Te", "Te", "Te", "Te", "Te", "Te", "Te"], "positions_A": [[4.16, 6.511, 22.068], [4.16, 8.18, 23.328], [4.16, 8.178, 25.063], [5.605, 7.345, 25.568], [4.159, 8.181, 20.805], [4.162, 8.18, 19.072], [5.607, 7.346, 18.573], [2.717, 9.014, 22.069], [2.716, 10.683, 23.328], [2.716, 10.681, 25.063], [4.161, 9.847, 25.567], [2.716, 10.683, 20.806], [2.717, 10.682, 19.071], [4.16, 9.847, 18.57], [1.273, 11.516, 22.07], [1.271, 13.185, 23.328], [1.271, 13.183, 25.063], [2.716, 12.35, 25.566], [1.271, 13.185, 20.806], [1.272, 13.185, 19.072], [2.714, 12.35, 18.568], [-0.173, 14.017, 22.068], [-0.174, 15.686, 23.329], [-0.174, 15.685, 25.063], [1.271, 14.852, 25.568], [-0.174, 15.687, 20.807], [-0.172, 15.687, 19.077], [1.272, 14.854, 18.571], [7.05, 6.51, 22.068], [7.048, 8.18, 23.329], [7.049, 8.178, 25.064], [8.494, 7.344, 25.57], [7.049, 8.181, 20.808], [7.051, 8.18, 19.076], [8.498, 7.35, 18.58], [5.605, 9.014, 22.066], [5.604, 10.683, 23.326], [5.605, 10.681, 25.06], [7.049, 9.848, 25.568], [5.604, 10.683, 20.8], [5.607, 10.682, 19.063], [7.055, 9.847, 18.574], [4.161, 11.516, 22.063], [4.16, 13.184, 23.324], [4.16, 13.183, 25.059], [5.605, 12.35, 25.564], [4.16, 13.185, 20.797], [4.162, 13.185, 19.059], [5.607, 12.35, 18.561], [2.717, 14.017, 22.065], [2.715, 15.685, 23.328], [2.715, 15.685, 25.063], [4.16, 14.851, 25.566], [2.716, 15.687, 20.805], [2.717, 15.688, 19.071], [4.161, 14.856, 18.567], [9.939, 6.509, 22.07], [9.938, 8.179, 23.333], [9.938, 8.178, 25.067], [11.384, 7.344, 25.57], [9.939, 8.18, 20.817], [9.941, 8.18, 19.089], [11.385, 7.35, 18.586], [8.494, 9.013, 22.072], [8.492, 10.683, 23.33], [8.494, 10.681, 25.064], [9.939, 9.848, 25.571], [8.494, 10.683, 20.81], [8.497, 10.682, 19.077], [9.943, 9.847, 18.59], [7.049, 11.516, 22.065], [7.048, 13.184, 23.325], [7.049, 13.183, 25.06], [8.494, 12.35, 25.568], [7.048, 13.185, 20.8], [7.052, 13.185, 19.063], [8.499, 12.349, 18.574], [5.605, 14.016, 22.063], [5.604, 15.685, 23.328], [5.605, 15.685, 25.063], [7.05, 14.851, 25.567], [5.604, 15.686, 20.805], [5.607, 15.688, 19.071], [7.051, 14.855, 18.569], [12.828, 6.51, 22.069], [12.828, 8.179, 23.332], [12.828, 8.178, 25.066], [14.274, 7.345, 25.569], [12.828, 8.181, 20.815], [12.83, 8.18, 19.086], [14.272, 7.348, 18.576], [11.384, 9.013, 22.075], [11.383, 10.683, 23.333], [11.384, 10.681, 25.067], [12.829, 9.848, 25.57], [11.383, 10.683, 20.817], [11.386, 10.682, 19.089], [12.826, 9.847, 18.586], [9.938, 11.516, 22.072], [9.938, 13.185, 23.329], [9.939, 13.183, 25.064], [11.384, 12.35, 25.57], [9.938, 13.185, 20.808], [9.941, 13.185, 19.076], [11.384, 12.347, 18.58], [8.494, 14.017, 22.066], [8.493, 15.686, 23.328], [8.494, 15.685, 25.063], [9.939, 14.852, 25.568], [8.493, 15.687, 20.805], [8.496, 15.687, 19.072], [9.941, 14.853, 18.573], [7.725, 0.012, 15.054], [5.789, 3.346, 15.071], [3.843, 0.015, 15.051], [3.857, 6.679, 15.071], [1.919, 3.342, 15.06], [-0.0, 0.019, 15.06], [0.008, 6.663, 15.054], [-1.912, 3.338, 15.061], [-3.848, 6.673, 15.071], [5.785, 1.118, 13.748], [3.858, 4.452, 13.75], [1.926, 1.119, 13.733], [1.935, 7.787, 13.745], [0.005, 4.449, 13.73], [9.639, 1.118, 13.73], [-1.922, 7.787, 13.748], [7.712, 4.452, 13.747], [5.784, 7.789, 13.75], [0.005, 8.903, 12.462], [3.86, 2.232, 12.458], [-3.848, 8.9, 12.458], [1.936, 5.566, 12.455], [0.004, 2.231, 12.438], [3.86, 8.9, 12.455], [-1.924, 5.568, 12.454], [7.708, 2.232, 12.454], [5.784, 5.566, 12.465], [7.705, 0.0, 9.618], [5.779, 3.336, 9.618], [3.852, 0.0, 9.618], [3.852, 6.672, 9.618], [1.926, 3.336, 9.618], [0.0, 0.0, 9.618], [0.0, 6.672, 9.618], [-1.926, 3.336, 9.618], [-3.852, 6.672, 9.618], [5.779, 1.112, 8.331], [3.852, 4.448, 8.331], [1.926, 1.112, 8.331], [1.926, 7.785, 8.331], [0.0, 4.448, 8.331], [9.631, 1.112, 8.331], [-1.926, 7.785, 8.331], [7.705, 4.448, 8.331], [5.779, 7.785, 8.331], [0.0, 8.897, 7.0], [3.852, 2.224, 7.0], [-3.852, 8.897, 7.0], [1.926, 5.56, 7.0], [0.0, 2.224, 7.0], [3.852, 8.897, 7.0], [-1.926, 5.56, 7.0], [7.705, 2.224, 7.0], [5.779, 5.56, 7.0]]}, "structure_after_dft": {"cell_A": [[11.557, 0.0, 0.0], [-5.779, 10.009, 0.0], [0.0, 0.0, 32.571]], "symbols": ["Mo", "N", "Si", "N", "N", "Si", "N", "Mo", "N", "Si", "N", "N", "Si", "N", "Mo", "N", "Si", "N", "N", "Si", "N", "Mo", "N", "Si", "N", "N", "Si", "N", "Mo", "N", "Si", "N", "N", "Si", "N", "Mo", "N", "Si", "N", "N", "Si", "N", "Mo", "N", "Si", "N", "N", "Si", "N", "Mo", "N", "Si", "N", "N", "Si", "N", "Mo", "N", "Si", "N", "N", "Si", "N", "Mo", "N", "Si", "N", "N", "Si", "N", "Mo", "N", "Si", "N", "N", "Si", "N", "Mo", "N", "Si", "N", "N", "Si", "N", "Mo", "N", "Si", "N", "N", "Si", "N", "Mo", "N", "Si", "N", "N", "Si", "N", "Mo", "N", "Si", "N", "N", "Si", "N", "Mo", "N", "Si", "N", "N", "Si", "N", "Te", "Te", "Te", "Te", "Te", "Te", "Te", "Te", "Te", "Ni", "Ni", "Ni", "Ni", "Ni", "Ni", "Ni", "Ni", "Ni", "Te", "Te", "Te", "Te", "Te", "Te", "Te", "Te", "Te", "Te", "Te", "Te", "Te", "Te", "Te", "Te", "Te", "Te", "Ni", "Ni", "Ni", "Ni", "Ni", "Ni", "Ni", "Ni", "Ni", "Te", "Te", "Te", "Te", "Te", "Te", "Te", "Te", "Te"], "positions_A": [[4.154, 6.504, 22.065], [4.154, 8.172, 23.31], [4.154, 8.172, 25.045], [5.598, 7.338, 25.541], [4.154, 8.173, 20.82], [4.154, 8.173, 19.086], [5.6, 7.34, 18.589], [2.71, 9.007, 22.067], [2.71, 10.675, 23.311], [2.709, 10.674, 25.046], [4.154, 9.84, 25.541], [2.709, 10.675, 20.822], [2.709, 10.675, 19.088], [4.153, 9.841, 18.59], [1.265, 11.509, 22.068], [1.265, 13.178, 23.311], [1.264, 13.177, 25.045], [2.709, 12.343, 25.541], [1.265, 13.177, 20.821], [1.265, 13.177, 19.087], [2.708, 12.342, 18.591], [-0.18, 14.011, 22.065], [-0.18, 15.679, 23.31], [-0.18, 15.679, 25.045], [1.264, 14.845, 25.541], [-0.18, 15.679, 20.819], [-0.18, 15.679, 19.084], [1.266, 14.845, 18.589], [7.043, 6.504, 22.065], [7.042, 8.172, 23.311], [7.043, 8.172, 25.046], [8.487, 7.338, 25.542], [7.044, 8.173, 20.822], [7.044, 8.173, 19.088], [8.491, 7.341, 18.598], [5.598, 9.007, 22.065], [5.598, 10.675, 23.31], [5.598, 10.674, 25.044], [7.042, 9.84, 25.542], [5.599, 10.675, 20.819], [5.599, 10.675, 19.084], [7.046, 9.841, 18.594], [4.154, 11.509, 22.065], [4.154, 13.177, 23.309], [4.154, 13.177, 25.044], [5.598, 12.342, 25.54], [4.154, 13.177, 20.818], [4.154, 13.177, 19.082], [5.599, 12.343, 18.587], [2.71, 14.011, 22.065], [2.709, 15.678, 23.311], [2.709, 15.679, 25.045], [4.154, 14.844, 25.541], [2.71, 15.679, 20.821], [2.71, 15.68, 19.087], [4.155, 14.847, 18.591], [9.932, 6.504, 22.068], [9.932, 8.172, 23.314], [9.932, 8.172, 25.048], [11.377, 7.338, 25.543], [9.933, 8.173, 20.828], [9.933, 8.173, 19.096], [11.377, 7.341, 18.602], [8.487, 9.006, 22.069], [8.487, 10.675, 23.312], [8.488, 10.674, 25.047], [9.932, 9.84, 25.544], [8.488, 10.675, 20.825], [8.489, 10.675, 19.092], [9.934, 9.84, 18.606], [7.043, 11.509, 22.066], [7.043, 13.177, 23.31], [7.043, 13.177, 25.044], [8.488, 12.343, 25.542], [7.043, 13.177, 20.819], [7.044, 13.177, 19.084], [8.49, 12.341, 18.594], [5.599, 14.011, 22.065], [5.599, 15.678, 23.311], [5.598, 15.679, 25.046], [7.043, 14.844, 25.541], [5.599, 15.679, 20.822], [5.599, 15.68, 19.088], [7.043, 14.846, 18.59], [12.822, 6.504, 22.067], [12.823, 8.172, 23.313], [12.822, 8.172, 25.047], [14.267, 7.338, 25.542], [12.822, 8.173, 20.826], [12.821, 8.173, 19.094], [14.264, 7.34, 18.594], [11.377, 9.006, 22.071], [11.377, 10.675, 23.314], [11.377, 10.674, 25.048], [12.822, 9.84, 25.543], [11.377, 10.675, 20.828], [11.377, 10.674, 19.096], [12.819, 9.84, 18.602], [9.932, 11.509, 22.069], [9.932, 13.178, 23.311], [9.932, 13.177, 25.046], [11.377, 12.343, 25.542], [9.932, 13.177, 20.822], [9.933, 13.176, 19.088], [11.377, 12.34, 18.598], [8.488, 14.011, 22.065], [8.488, 15.679, 23.31], [8.488, 15.679, 25.045], [9.932, 14.845, 25.541], [8.488, 15.679, 20.82], [8.488, 15.679, 19.086], [9.932, 14.844, 18.589], [7.72, 0.008, 15.033], [5.786, 3.346, 15.037], [3.852, 0.008, 15.031], [3.86, 6.675, 15.041], [1.926, 3.342, 15.036], [0.001, 0.009, 15.036], [0.007, 6.666, 15.033], [-1.918, 3.339, 15.034], [-3.851, 6.672, 15.037], [5.785, 1.118, 13.716], [3.857, 4.453, 13.714], [1.929, 1.118, 13.71], [1.933, 7.788, 13.716], [0.005, 4.451, 13.706], [9.638, 1.118, 13.706], [-1.922, 7.787, 13.716], [7.71, 4.452, 13.711], [5.783, 7.789, 13.714], [0.005, 8.901, 12.437], [3.858, 2.229, 12.434], [-3.848, 8.9, 12.434], [1.932, 5.565, 12.432], [0.005, 2.228, 12.423], [3.858, 8.9, 12.432], [-1.922, 5.565, 12.43], [7.709, 2.229, 12.43], [5.783, 5.565, 12.436], [7.705, 0.0, 9.66], [5.779, 3.336, 9.66], [3.852, 0.0, 9.66], [3.852, 6.672, 9.66], [1.926, 3.336, 9.66], [0.0, 0.0, 9.66], [0.0, 6.672, 9.66], [-1.926, 3.336, 9.66], [-3.852, 6.672, 9.66], [5.779, 1.112, 8.378], [3.852, 4.448, 8.378], [1.926, 1.112, 8.378], [1.926, 7.785, 8.378], [0.0, 4.448, 8.378], [9.631, 1.112, 8.378], [-1.926, 7.785, 8.378], [7.705, 4.448, 8.378], [5.779, 7.785, 8.378], [0.0, 8.897, 7.053], [3.852, 2.224, 7.053], [-3.852, 8.897, 7.053], [1.926, 5.56, 7.053], [0.0, 2.224, 7.053], [3.852, 8.897, 7.053], [-1.926, 5.56, 7.053], [7.705, 2.224, 7.053], [5.779, 5.56, 7.053]]}}], "run_times": ["starting structure from the learned potential PET-MAD (166 atoms): 136 s on 16 vCPUs (AMD EPYC).", "r²SCAN+rVV10 relaxation in our DFT code (166 atoms): 1,065 s on 60 vCPUs (Intel Xeon).", "r²SCAN+rVV10 single point in our DFT code (166 atoms): 441 s on 60 vCPUs (Intel Xeon).", "r²SCAN+rVV10 single points on the whole and its two parts in our DFT code (166 atoms): 264 s on 60 vCPUs (Intel Xeon)."]}